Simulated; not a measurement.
{"formula": "PtSn5", "space_group": "I4/mcm", "property": "Mössbauer parameters", "of": {"nucleus": "119Sn"}, "method": {"name": "r²SCAN", "program": "dft", "known_error": "In our tests its isomer shifts missed 27 measured ones by 0.12 mm/s on average, and its splittings were typically a quarter off, and too large for tin(II)."}, "notes": ["The parameters are for atoms at rest. Velocities are for the γ ray of 23.87 keV. The splitting has the sign of eQVzz, for the excited level's tabulated quadrupole moment Q of −132 mb (Stone, IAEA, INDC(NDS)-0833, 2021). A site's number counts its element's sites in the structure's order.", "The isomer shift is against CaSnO₃ or SnO₂, from the density at the nucleus by a straight line that is fitted to the measured shifts of 27 sites. How well it ranks similar crystals hasn't been tested.", "Spin–orbit coupling is left out, which can move the gradients at and beside Pt and Sn. In our tests it moved some heavy elements' by next to nothing, and Bi's in Bi₂Se₃ by over half.", "The remaining notes are on the crystal's structure and ground state.", "r²SCAN puts grey tin, the reference for Sn, about 0.1 eV per atom too far below white tin, the metal (against the real difference in Mehl et al., arXiv:2010.07168). So a metal's formation energy can be about 0.1 eV too high for each Sn atom, as our fit to measured intermetallics also finds, with a wide scatter. That changes its energy above the hull only where elemental Sn is a competing phase."], "values": {"sites": {"Sn1": {"isomer_shift_mm_per_s": 3.07, "quadrupole_splitting_mm_per_s": -0.97, "Vzz_1e21_V_per_m2": 11.6, "asymmetry": 0, "Vzz_axis": "along c (towards a neighbouring Pt)"}, "Sn2": {"isomer_shift_mm_per_s": 2.51, "quadrupole_splitting_mm_per_s": -0.31, "Vzz_1e21_V_per_m2": 3.72, "asymmetry": 0.25, "Vzz_axis": "at 65° to its shortest bond (to Pt)"}}, "mean_isomer_shift_mm_per_s": 2.62}, "structure": {"cell": {"a": 6.507, "c": 14.497}, "sites": [["Pt", "4a", 0, 0, 0.25], ["Sn", "4c", 0, 0, 0], ["Sn", "16l", 0.1632, 0.6632, 0.1504]], "relaxed_in": "r²SCAN", "starting_structure": "a calculated one from the Alexandria database"}, "ground_state": {"method": "r²SCAN", "program": "dft", "energy_above_hull_meV_per_atom": 174, "magnetic_order": "none"}, "notes_on_the_results": {"notes": ["At Sn1, a coarser mesh of k-points changes the quadrupole splitting by 0.06 mm/s.", "At Sn2, a coarser mesh of k-points changes the quadrupole splitting by 0.02 mm/s.", "By Löwdin's projections, Sn1's valence shell holds 1.72 s and 2.21 p electrons, of which the p orbital along the axis of Vzz holds 0.65 electrons, and the two across it 0.78 each on average; Sn2's valence shell holds 1.59 s and 2.42 p electrons, of which the p orbital along the axis of Vzz holds 0.79 electrons, and the two across it 0.82 each on average. These counts move charge from anions to cations, so they compare only between sites with like neighbours, and to about 0.03 electron. In our tests an imbalance of under 0.2 electron followed the gradient poorly. In a few test crystals an s electron was worth about +3.6 mm/s of shift, and a p electron −0.4.", "The remaining notes are on the crystal's structure and ground state.", "The crystal's relaxation began in space group C2/m with 12 atoms in the primitive cell, and ended within 0.03 Å of the higher symmetry of space group I4/mcm."]}, "run_times": {"this_property": ["r²SCAN single point with electric field gradients, 2 runs (12 atoms): 27 s (288 k-points) and 41 s (600 k-points) on 16 vCPUs (Intel Xeon).", "r²SCAN single point (12 atoms, 288 k-points): 33 s on 16 vCPUs (Intel Xeon).", "Together these used 27 vCPU-minutes."]}}